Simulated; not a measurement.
{"formula": "C8H8O2S2", "space_group": "P-1", "property": "spin–orbit splittings at the band edges", "method": {"name": "r²SCAN with spin–orbit coupling", "program": "dft", "known_error": "In our tests on 11 semiconductors with no atom heavier than tellurium, r²SCAN's split-off energies were typically 5% under the measured ones (in Carrier and Wei, arXiv:cond-mat/0403409), while its gaps are usually too narrow, and its spin splittings have had only one test against measurement (Sakano et al., arXiv:1205.3005)."}, "notes": ["The bands, and so the gap, were made self-consistent with spin–orbit coupling, with no atom moved.", "The crystal has an inversion, which with time reversal keeps every level twofold, so no band's spins are split.", "Coordinates of k are in the reciprocal axes of the conventional cell."], "caution": "The crystal's structure or ground state is in some doubt; see the notes after the results.", "structure": {"cell": {"a": 3.819, "b": 5.674, "c": 9.432, "alpha": 85.8, "beta": 79.73, "gamma": 87.53}, "sites": [["C", "2i", 0.0541, 0.4675, 0.3494], ["C", "2i", 0.146, 0.3191, 0.5888], ["C", "2i", 0.187, 0.2967, 0.4355], ["C", "2i", 0.2877, 0.1889, 0.123], ["H", "2i", 0.1182, 0.0483, 0.1783], ["H", "2i", 0.3344, 0.1406, 0.395], ["H", "2i", 0.3103, 0.1858, 0.0064], ["H", "2i", 0.4493, 0.8312, 0.8477], ["O", "2i", 0.2746, 0.1716, 0.6695], ["S", "2i", 0.0891, 0.4736, 0.1651]], "relaxed_in": "r²SCAN+rVV10", "starting_structure": "a measured one from the Crystallography Open Database"}, "values": {"r²SCAN_gap_without_the_coupling_eV": 1.27, "r²SCAN_gap_with_the_coupling_eV": 1.27, "valence_top_at": "near k = (−0.17, 0.25, 0.08)", "conduction_bottom_at": "near k = (0.06, 0.06, 0.33)", "valence_spin_splitting_meV": 0, "valence_spin_splitting_coefficient_α_eV_Å": 0, "conduction_spin_splitting_meV": 0, "conduction_spin_splitting_coefficient_α_eV_Å": 0}, "ground_state": {"method": "r²SCAN+rVV10", "program": "dft", "energy_above_hull_meV_per_atom": 216, "magnetic_order": "none"}, "notes_on_the_results": {"notes": ["Without the coupling, neither edge is a threefold level that lies clear of the other bands, so no split-off energy is given.", "The remaining notes are on the crystal's structure and ground state.", "Its volume ends 8% smaller than in the measured structure from which it began. The calculation leaves out thermal and zero-point expansion.", "In our tests on crystals of molecules, so narrow a gap in r²SCAN+rVV10 was typically 25 to 40% narrower than HSE06's, which may itself be too narrow."]}, "run_times": {"this_property": ["r²SCAN single point (20 atoms, 48 k-points): 9 s on 4 vCPUs (AMD EPYC).", "r²SCAN single point (20 atoms, 200 k-points): 8 s on 16 vCPUs (AMD EPYC).", "r²SCAN single point with band energies, 3 runs (20 atoms, 48 k-points): from 6 s (bands at 68 k-points) to 8 s (bands at 177 k-points) on 16 vCPUs (AMD EPYC), summing to 21 s.", "r²SCAN+SOC single point with band energies (20 atoms, 48 k-points, with a search for the band edges over many further k-points): 9 s on 16 vCPUs (AMD EPYC).", "Together these used 11 vCPU-minutes."]}}